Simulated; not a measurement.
{"formula": "Ca3Cu2O4F2", "space_group": "I4/mmm", "property": "effective masses", "method": {"name": "r²SCAN without spin–orbit coupling or phonons, as the bare bands' conductivity masses, averaged over each edge's carriers at 300 K", "program": "The DFT code and BoltzTraP2 26.3.1", "known_error": "We have no test on magnets, whose masses depend strongly on the functional."}, "notes": ["A carrier's mass is the harmonic mean over directions.", "The distance to the next band is the least at one k-point, among the states within 0.1 eV of the edge.", "The moments are held in their order, which a real crystal may have lost at 300 K. Another order, even of nearly the same energy, can halve or double a heavy mass.", "Values are capped at 50 mₑ. A heavier mass is only rough, and the interpolation's noise can make it far too light.", "The remaining notes are on the crystal's structure and ground state.", "r²SCAN can choose the wrong magnetic order, or give one to a crystal that really has none."], "caution": "Some of these results are doubtful; see the notes after them.", "structure": {"cell": {"a": 3.808, "c": 18.622}, "sites": [["Ca", "2a", 0, 0, 0], ["Ca", "4e", 0, 0, 0.1671], ["Cu", "4e", 0, 0, 0.4179], ["O", "8g", 0, 0.5, 0.086], ["F", "4e", 0, 0, 0.2876]], "relaxed_in": "r²SCAN", "starting_structure": "a calculated one from the Open Quantum Materials Database"}, "values": {"electron_mass_mₑ": 1.1, "electron_masses_by_direction_mₑ": {"in the ab plane": 0.71, "along c": "over 50"}, "electron_density_of_states_mass_mₑ": 3.6, "effective_density_of_conduction_states_at_300_K_per_cm3": 1.7e+20, "distance_to_the_next_conduction_band_of_its_spin_eV": 0.0, "hole_mass_mₑ": 0.5, "hole_masses_by_direction_mₑ": {"in the ab plane": 0.33, "along c": "over 50"}, "hole_density_of_states_mass_mₑ": 3.5, "effective_density_of_valence_states_at_300_K_per_cm3": 1.6e+20, "distance_to_the_next_valence_band_of_its_spin_eV": 0.0}, "ground_state": {"method": "r²SCAN", "program": "dft", "energy_above_hull_meV_per_atom": 68, "magnetic_order": "antiferromagnetic"}, "notes_on_the_results": {"notes": ["Electrons: 0.71 mₑ in the ab plane and 4100 along c, with a harmonic mean of 1.06. Their density-of-states mass, with all bands and valleys, is 3.56 mₑ. Two bands of one spin meet at the edge, to within 5 meV.", "Holes: 0.33 mₑ in the ab plane and over 6300 along c, with a harmonic mean of 0.50. Their density-of-states mass, with all bands and valleys, is 3.49 mₑ. Two bands of one spin meet at the edge, to within 5 meV.", "The gap of these bands, 0.51 eV, is well under HSE06's, 2.80, but HSE06 can overstate the gaps of such compounds, so either may be the nearer.", "The magnetic cell is twice as large as the crystal's primitive cell. That folds the bands, so the next band can be the same one, brought from another wavevector.", "The remaining notes are on the crystal's structure and ground state.", "Without a U, the gap in r²SCAN of a compound with moments on an open d shell can be several times too narrow."]}, "run_times": {"this_property": ["r²SCAN single point with band energies, 7 runs (22 atoms, 144 k-points, spin-polarised): from 18 s (bands at 48 k-points) to 99 s (bands at 320 k-points) on 16 vCPUs (AMD EPYC), summing to 7.5 min.", "BoltzTraP2, band interpolation and Boltzmann transport (22 atoms, 8 bands, 718 irreducible k-points): 26 s on 4 vCPUs (AMD EPYC).", "Together these used 2.0 vCPU-hours."]}}